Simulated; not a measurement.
{"formula": "Cs3LaI6", "space_group": "P4_2/m", "property": "phonon spectrum", "method": {"name": "harmonic phonons by finite displacements in r²SCAN+rVV10", "program": "The DFT code for the forces and phonopy 4.13 for the interpolation, with our own scripts for the force constants and sums", "known_error": "In our tests of r²SCAN on insulators without moments, the highest optical frequency at Γ, without any longitudinal shift, was typically 1.3% from the measured one (91 crystals) and the entropy at 298 K 1.2% (62), with nine in ten within about 6 and 4%, but one soft polar mode was 30% too low."}, "notes": ["The force constants are from frozen waves at 6 distinct wavevectors, on a superlattice that is at least 17 Å across.", "The LO–TO splitting is from Born charges and ε∞ found by perturbation theory with r²SCAN.", "The optical frequencies at Γ are without the shift of the longitudinal modes.", "The sums over the modes are given whether or not the crystal survives to each temperature, and leave out anharmonicity and thermal expansion.", "An instability between the calculated wavevectors could be missed, as could a weak one to a uniform strain.", "The Debye temperature is that of a Debye spectrum with the same mean frequency, and can lie far from the usual one, which rests on the sound waves.", "The dispersion's lines are in the reciprocal axes of the conventional cell, and run from Γ up to the wave that doubles the primitive cell. A point with * is interpolated, which is least sure for the lowest branches, and can make a real mode imaginary. At ζ = 0 the longitudinal modes have their shift for that direction.", "The values leave out spin–orbit coupling.", "The remaining notes are on the crystal's structure and ground state.", "The gap of a halide in r²SCAN+rVV10 is typically 25 to 35% too narrow, by our tests.", "With spin–orbit coupling a gap in r²SCAN+rVV10 is usually too narrow, so it needn't be nearer the real one than the gap without."], "caution": "The crystal's structure or ground state is in some doubt; see the notes after the results.", "structure": {"cell": {"a": 10.542, "c": 8.645}, "sites": [["Cs", "2a", 0, 0, 0], ["Cs", "4j", 0.4062, 0.2314, 0], ["La", "2c", 0, 0.5, 0], ["I", "4j", 0.2891, 0.5748, 0], ["I", "8k", 0.0675, 0.2965, 0.2557]], "relaxed_in": "r²SCAN+rVV10", "starting_structure": "a calculated one from the Materials Project"}, "values": {"has_imaginary_modes": false, "highest_frequency_cm-1": 156, "optical_frequencies_at_gamma_cm-1": [17, 17, 22, 22, 24, 25, 25, 30, 31, 31, 34, 37, 37, 37, 39, 40, 40, 43, 44, 44, 45, 45, 47, 47, 50, 50, 52, 52, 54, 55, 57, 57, 57, 59, 62, 62, 62, 64, 66, 66, 67, 69, 76, 76, 78, 96, 96, 101, 101, 116, 118, 133, 136, 136, 139, 145, 145], "highest_longitudinal_frequency_at_gamma_cm-1": 156, "frequencies_at_zone_boundary_cm-1": {"X": [12, 15, 17, 17, 18, 20, 24, 24, 26, 28, 32, 32, 34, 35, 36, 37, 38, 38, 39, 40, 40, 43, 43, 44, 45, 46, 48, 49, 50, 52, 52, 53, 53, 55, 58, 59, 60, 62, 63, 65, 65, 66, 67, 68, 73, 73, 75, 76, 96, 96, 100, 101, 117, 118, 136, 136, 139, 141, 152, 152], "M": [13, 18, 18, 20, 21, 23, 23, 26, 27, 29, 29, 30, 35, 35, 36, 36, 41, 42, 42, 42, 42, 44, 45, 46, 46, 46, 46, 48, 48, 49, 49, 53, 55, 55, 55, 57, 59, 59, 60, 65, 66, 69, 70, 70, 71, 72, 73, 73, 95, 98, 100, 100, 118, 118, 136, 136, 137, 139, 153, 156], "Z": [14, 14, 19, 19, 24, 24, 28, 28, 30, 30, 33, 33, 34, 34, 35, 35, 40, 40, 43, 43, 46, 46, 47, 47, 47, 47, 50, 50, 54, 54, 54, 54, 58, 58, 58, 58, 60, 60, 61, 61, 63, 63, 67, 67, 69, 69, 71, 71, 99, 99, 102, 102, 116, 116, 135, 135, 140, 140, 148, 148], "R": [15, 17, 18, 20, 24, 26, 27, 28, 31, 31, 32, 33, 34, 34, 36, 37, 38, 39, 40, 42, 43, 43, 44, 44, 46, 48, 50, 50, 52, 54, 54, 55, 56, 57, 58, 59, 59, 61, 62, 65, 65, 66, 66, 67, 68, 69, 73, 74, 97, 98, 103, 104, 116, 116, 133, 136, 139, 140, 149, 149], "A": [20, 20, 21, 21, 24, 24, 29, 29, 30, 30, 31, 31, 33, 33, 37, 37, 38, 38, 40, 40, 43, 43, 44, 44, 48, 48, 49, 49, 50, 50, 53, 53, 55, 55, 56, 56, 62, 62, 65, 65, 66, 66, 67, 67, 71, 71, 73, 73, 97, 97, 103, 103, 116, 116, 137, 137, 143, 143, 145, 145]}, "dispersion_cm-1": {"(ζ, 0, 0)": {"ζ = 0": [0, 0, 0, 17, 17, 22, 22, 24, 25, 25, 30, 31, 31, 34, 37, 37, 38, 39, 40, 40, 43, 44, 44, 45, 45, 47, 47, 50, 52, 52, 52, 54, 55, 57, 57, 57, 59, 62, 62, 63, 64, 66, 67, 69, 73, 76, 77, 78, 96, 96, 101, 101, 116, 118, 133, 136, 139, 143, 145, 156], "ζ = 1/4*": [8, 9, 16, 16, 17, 21, 23, 23, 24, 29, 30, 31, 31, 34, 36, 37, 38, 39, 39, 41, 41, 44, 45, 45, 46, 46, 48, 49, 51, 52, 52, 53, 54, 55, 58, 59, 59, 62, 63, 64, 64, 66, 68, 69, 73, 75, 77, 77, 96, 96, 101, 101, 117, 118, 134, 137, 138, 143, 148, 155], "ζ = 1/2": [12, 15, 17, 17, 18, 20, 24, 24, 26, 28, 32, 32, 34, 35, 36, 37, 38, 38, 39, 40, 40, 43, 43, 44, 45, 46, 48, 49, 50, 52, 52, 53, 53, 55, 58, 59, 60, 62, 63, 65, 65, 66, 67, 68, 73, 73, 75, 76, 96, 96, 100, 101, 117, 118, 136, 136, 139, 141, 152, 152]}, "(ζ, ζ, 0)": {"ζ = 0": [0, 0, 0, 17, 17, 22, 22, 24, 25, 25, 30, 31, 31, 34, 37, 37, 38, 39, 40, 40, 43, 44, 44, 45, 45, 47, 47, 50, 52, 52, 52, 54, 55, 57, 57, 57, 59, 62, 62, 63, 64, 66, 67, 69, 73, 76, 77, 78, 96, 96, 101, 101, 116, 118, 133, 136, 139, 143, 145, 156], "ζ = 1/4*": [12, 13, 15, 18, 21, 23, 24, 24, 27, 28, 29, 31, 32, 34, 36, 36, 37, 38, 40, 42, 42, 44, 45, 46, 46, 47, 48, 48, 49, 51, 52, 53, 54, 55, 57, 59, 59, 60, 63, 64, 65, 67, 69, 70, 72, 74, 75, 76, 95, 97, 100, 101, 117, 118, 135, 137, 138, 141, 150, 156], "ζ = 1/2": [13, 18, 18, 20, 21, 23, 23, 26, 27, 29, 29, 30, 35, 35, 36, 36, 41, 42, 42, 42, 42, 44, 45, 46, 46, 46, 46, 48, 48, 49, 49, 53, 55, 55, 55, 57, 59, 59, 60, 65, 66, 69, 70, 70, 71, 72, 73, 73, 95, 98, 100, 100, 118, 118, 136, 136, 137, 139, 153, 156]}, "(0, 0, ζ)": {"ζ = 0": [0, 0, 0, 17, 17, 22, 24, 25, 25, 29, 30, 31, 31, 34, 37, 37, 38, 39, 40, 40, 43, 44, 44, 45, 45, 47, 48, 50, 50, 52, 52, 54, 57, 57, 57, 58, 62, 62, 62, 64, 64, 66, 66, 67, 69, 76, 76, 78, 96, 96, 101, 101, 116, 118, 136, 136, 139, 145, 145, 151], "ζ = 1/4*": [10, 10, 18, 18, 18, 23, 26, 26, 28, 30, 30, 30, 31, 34, 36, 36, 39, 40, 42, 42, 43, 43, 46, 46, 47, 47, 49, 49, 50, 54, 54, 56, 56, 57, 57, 58, 62, 62, 62, 62, 64, 65, 65, 67, 68, 74, 74, 75, 99, 99, 100, 100, 116, 117, 136, 136, 143, 143, 143, 150], "ζ = 1/2": [14, 14, 19, 19, 24, 24, 28, 28, 30, 30, 33, 33, 34, 34, 35, 35, 40, 40, 43, 43, 46, 46, 47, 47, 47, 47, 50, 50, 54, 54, 54, 54, 58, 58, 58, 58, 60, 60, 61, 61, 63, 63, 67, 67, 69, 69, 71, 71, 99, 99, 102, 102, 116, 116, 135, 135, 140, 140, 148, 148]}}, "density_of_states": {"bin_width_cm-1": 10, "percent_of_modes": [0, 6, 10, 14, 17, 14, 14, 5, 0, 4, 2, 3, 0, 4, 4, 1]}, "mean_frequency_cm-1": 61, "mean_frequency_by_element_cm-1": {"Cs": 47, "La": 106, "I": 61}, "debye_temperature_of_the_mean_frequency_K": 117, "widest_gap_cm-1": 17, "branch_groups": [{"branches": 48, "range_cm-1": [0, 78], "kinetic_energy_percent": {"I": 58, "Cs": 37}}, {"branches": 4, "range_cm-1": [95, 104], "kinetic_energy_percent": {"I": 97}}, {"branches": 2, "range_cm-1": [115, 118], "kinetic_energy_percent": {"I": 98}}, {"branches": 6, "range_cm-1": [133, 156], "kinetic_energy_percent": {"La": 63, "I": 36}}], "zero_point_energy_meV_per_atom": 11.4, "vibrational_free_energy_meV_per_atom": {"50 K": 7, "100 K": -6, "200 K": -50, "298 K": -106, "600 K": -323, "1000 K": -670}, "vibrational_entropy_J_per_K_mol_atoms": {"50 K": 18.4, "100 K": 33.2, "200 K": 49.8, "298 K": 59.6, "600 K": 76.9, "1000 K": 89.6}, "isochoric_heat_capacity_J_per_K_mol_atoms": {"50 K": 19.1, "100 K": 23.0, "200 K": 24.4, "298 K": 24.7, "600 K": 24.9, "1000 K": 24.9}, "isochoric_specific_heat_at_298_K_J_per_g_K": 0.19, "mean_on_site_force_constant_N_per_m": {"Cs": 20, "La": 111, "I": 36}, "rms_displacement_along_one_axis_at_298_K_Å": {"Cs": 0.206, "La": 0.151, "I": 0.209}, "rms_displacement_along_one_axis_at_0_K_Å": {"Cs": 0.056, "La": 0.042, "I": 0.055}, "rms_displacement_by_axis_at_298_K_Å": {"Cs": {"c": 0.239, "perpendicular to c": 0.187}, "La": {"c": 0.152, "perpendicular to c": 0.15}, "I": {"c": 0.243, "perpendicular to c": 0.19}}}, "ground_state": {"method": "r²SCAN+rVV10", "program": "dft", "energy_above_hull_meV_per_atom": 0, "magnetic_order": "none"}, "notes_on_the_results": {"notes": ["The zone's boundary is listed only where a wave doubles the cell. The softest mode there has 73% of its kinetic energy on I and 18% on Cs, and moves the atoms mostly along c. I moves furthest.", "The remaining notes are on the crystal's structure and ground state.", "The ground state's band edges weren't searched for again with spin–orbit coupling, so its gap with that may be too wide."]}, "run_times": {"this_property": ["r²SCAN+rVV10 single point (20 atoms, 16 k-points): 28 s on 4 vCPUs (AMD EPYC).", "r²SCAN+rVV10 single point, 84 runs: from 15 s (20 atoms, 16 k-points) to 42 s (40 atoms, 8 k-points) on 16 vCPUs, summing to 38 min.", "r²SCAN DFPT permittivity and Born charges with their ground state (20 atoms, 3×3×3 k-mesh, further k-points of its own for the field's response): 52 s on 16 vCPUs (AMD EPYC).", "phonopy, phonon spectrum and thermal properties from given force constants (20 atoms): 4 s on 4 vCPUs (AMD EPYC).", "phonopy, phonon density of states from given force constants (20 atoms): 1 s on 4 vCPUs (Intel Xeon).", "phonopy, phonon dispersion from given force constants (20 atoms): 1 s on 4 vCPUs (Intel Xeon).", "Together these used 10 vCPU-hours."]}}